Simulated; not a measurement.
{"formula": "InAlP2", "space_group": "I-42d", "property": "surface energy and band edges", "of": {"face": "(0 0 1)", "terminations": ["half a plane of InAl, with 2 P at 1.42 Å beneath it as cut", "half a plane of InAl, with 2 P at 1.42 Å beneath it as cut"]}, "method": {"name": "r²SCAN on a slab, with HSE06 for the band edges that are marked so", "program": "dft", "known_error": "In our tests on ten faces, ionisation energies were on average 0.4 eV off in HSE06 and 0.8 in r²SCAN, and up to 1.1 and 1.7 too low (MgO), and seven faces' affinities 0.3 and 0.4 eV off on average, and up to 0.9 and 1.2; the surface energy is untested."}, "notes": ["Those differ slightly, which adds to the error of any difference between the runs, and can by itself fail a check.", "The band edges are the crystal's own, and leave out the face's states in the gap, which either side may hold.", "The cut leaves half of one plane on each side, and a face that ends in a whole plane can have very different values.", "The cut breaks 6.2 Al–P (2.37 Å) and 6.2 In–P (2.55 Å) bonds per nm², for the two new faces together.", "The slab's two sides end in the same planes, but their atoms may lie differently, so its energy and stress are their means, and any pair of numbers has one for each.", "The slab is bare and stoichiometric. A learned potential (PET-OMat) chose its cut and starting positions, from which r²SCAN relaxed it, with its middle held. A reconstruction may have been missed.", "The remaining notes are on the crystal's structure and ground state.", "The gap in r²SCAN is typically 20 to 30% too narrow, by our tests."], "caution": "Some of these results are doubtful; see the notes after them.", "values": {"mean_surface_energy_J_per_m2": 1.23, "ionisation_energy_eV": [5.2, 5.71], "electron_affinity_eV": [3.2, 3.71], "ionisation_energy_hse06_eV": [5.37, 5.92], "electron_affinity_hse06_eV": [3.01, 3.57], "empty_surface_states_below_conduction_bottom_eV": 0.5, "mean_tensile_surface_stress_averaged_over_directions_N_per_m": 0.0, "outer_atoms_move_out_from_slab_middle_A": [{"Al": -1.59, "In": 0.95}, {"Al": -1.74, "In": -1.13}]}, "structure": {"cell": {"a": 5.691, "c": 11.327}, "sites": [["In", "4a", 0, 0, 0], ["Al", "4b", 0, 0, 0.5], ["P", "8d", 0.2773, 0.25, 0.125]], "relaxed_in": "r²SCAN", "starting_structure": "a calculated one from the Alexandria database", "slab": {"atoms": 64, "thickness_A": 22.7, "surface_cell": {"a": 8.05, "b": 8.05, "gamma": 90.0}}}, "ground_state": {"method": "r²SCAN", "program": "dft", "energy_above_hull_meV_per_atom": 0, "magnetic_order": "none"}, "notes_on_the_results": {"notes": ["Relaxing forms new P–P bonds of 2.25 Å.", "It moves In atoms by up to 4.1 Å, so the values are of a face that has rearranged, and may no longer end as it was cut.", "The final run, on a finer mesh than the relaxation's, leaves forces of up to 0.15 eV/Å, so the moves are rough."]}, "run_times": {"this_property": ["The learned potential PET-OMat, first guess at the structure, which DFT may not use (8 atoms): 9 s on 4 vCPUs (AMD EPYC).", "The learned potential PET-OMat, screening and relaxations of candidate slabs, 4 runs (at most 128 atoms): from 45 s (1 face) to 3.6 min (13 faces) on 16 vCPUs, summing to 6.4 min.", "r²SCAN relaxation in a fixed cell, 4 runs (cell with vacuum): from 13 s (24 atoms, 9 k-points, 4 steps) to 52 s (64 atoms, 6 k-points, 6 steps) on 16 vCPUs (AMD EPYC), summing to 2.3 min.", "r²SCAN single point, 8 runs: from 7 s (8 atoms, 54 k-points) to 50 s (8 atoms, 1,200 k-points) on 4 vCPUs (AMD EPYC), summing to 3.0 min.", "r²SCAN single point, 8 runs: from 15 s (32 atoms, 16 k-points, cell with vacuum) to 1.8 min (64 atoms, 49 k-points, cell with vacuum) on 16 vCPUs (AMD EPYC), summing to 5.8 min.", "r²SCAN single point with band energies, 2 runs (cell with vacuum): 41 s (40 atoms, 9 k-points, bands at 20 k-points) and 70 s (64 atoms, 8 k-points, bands at 18 k-points) on 16 vCPUs (AMD EPYC).", "r²SCAN single point with band energies (8 atoms, 75 k-points, bands at 1 k-point): 6 s on 4 vCPUs (AMD EPYC).", "HSE06 single point with band energies (8 atoms, 75 k-points, bands at 3 k-points): 17 s on 16 vCPUs (AMD EPYC).", "HSE06 single point, 3 runs (cell with vacuum): from 90 s (24 atoms, 4 k-points) to 8.4 min (48 atoms, 3 k-points) on 16 vCPUs (AMD EPYC), summing to 18 min.", "r²SCAN relaxation in a fixed cell, 2 runs (4 k-points, cell with vacuum): 4.1 min (64 atoms, 9 steps) and 5.5 min (48 atoms, 16 steps) on 16 vCPUs (AMD EPYC).", "r²SCAN single point, 3 runs (cell with vacuum): from 19 s (48 atoms, 4 k-points) to 87 s (64 atoms, 9 k-points) on 16 vCPUs (AMD EPYC), summing to 2.6 min.", "r²SCAN single point with band energies (64 atoms, 9 k-points, bands at 20 k-points, cell with vacuum): 4.8 min on 16 vCPUs (AMD EPYC).", "Together these used 14 vCPU-hours.", "These runs were for 4 cuts of its faces together."]}}